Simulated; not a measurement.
{"formula": "Ta5Si3", "space_group": "I4/mcm", "property": "relaxed structure and formation energy", "method": {"name": "r²SCAN", "program": "dft", "known_error": "On alloys and other crystals with few anions or none in our tests, it missed measured formation enthalpies by 0.05 eV per atom and volumes by 1.5% on average."}, "notes": ["A learned potential took the relaxation's first steps, and DFT finished it. No distortion of lower symmetry was looked for, except any that an order of spins or orbitals brings, so the crystal may be unstable against one.", "The values with spin–orbit coupling rest on a further run, with no atom moved. All the others leave it out.", "The hull is built from a list of measured and predicted phases of these elements, in the same method. Most of those were relaxed by a learned potential and then loosely by DFT, which in a few left the potential's cell as it was.", "In our tests the cohesive energies of 22 transition metals missed by 0.4 eV per atom on average, and a compound carries its elements' errors in proportion.", "The states at the Fermi level are averaged over about 0.1 eV.", "A label such as Ta1 counts that element's sites, in the structure's order.", "The formation energy is relative to bcc Ta and diamond Si.", "The relaxed crystal is itself among the listed phases, one from the Materials Project."], "structure": {"cell": {"a": 6.526, "c": 11.865}, "sites": [["Ta", "4c", 0, 0, 0], ["Ta", "16l", 0.1651, 0.6651, 0.1499], ["Si", "4a", 0, 0, 0.25], ["Si", "8h", 0.3703, 0.8703, 0]], "relaxed_in": "r²SCAN", "before_relaxation": {"source": "a measured one from the Crystallography Open Database", "space_group": "I4/mcm", "cell": {"a": 6.517, "c": 11.873}, "sites": [["Ta", "4c", 0, 0, 0], ["Ta", "16l", 0.166, 0.666, 0.15], ["Si", "4a", 0, 0, 0.25], ["Si", "8h", 0.375, 0.875, 0]]}}, "values": {"formation_energy_eV_per_atom": -0.669, "energy_above_hull_meV_per_atom": 0, "cohesive_energy_eV_per_atom": 7.39, "band_gap_eV": 0.0, "states_at_fermi_level_per_eV_per_atom": 0.33, "unenhanced_sommerfeld_coefficient_mJ_per_K2_per_mol_of_atoms": 0.78, "density_g_per_cm3": 13.0, "volume_Å3_per_atom": 15.79, "magnetic_order": "none", "formation_energy_with_spin_orbit_eV_per_atom": -0.678, "band_gap_with_spin_orbit_eV": 0.0, "states_at_fermi_level_with_spin_orbit_per_eV_per_atom": 0.35, "dimensions_of_bonding": 3, "is_polar": false, "nearest_neighbours_Å": {"Si–Si": 2.39, "Ta–Si": 2.56}, "neighbours": {"Ta1": "6 Si (4 at 2.56 and 2 at 2.97 Å) and 8 Ta at 3.02 Å", "Ta2": "5 Si (1 at 2.60, 2 at 2.63 and 2 at 2.71 Å) and 10 Ta at 2.85 to 3.45 Å", "Si1": "10 Ta (8 at 2.71 and 2 at 2.97 Å)", "Si2": "1 Si at 2.39 Å and 8 Ta (2 at 2.56, 2 at 2.60 and 4 at 2.63 Å)"}, "lowest_mixture_of_other_formulas": [{"formula": "Ta3Si2", "space_group": "P4/mbm", "share_of_atoms": 0.625, "formation_energy_eV_per_atom": -0.607, "structure_is_by_analogy": true}, {"formula": "Ta2Si", "space_group": "I4/mcm", "share_of_atoms": 0.375, "formation_energy_eV_per_atom": -0.611, "structure_is_from": "the Materials Project"}], "energy_above_that_mixture_meV_per_atom": -61}, "measured": ["Measured at an unlisted temperature: a = 6.517 Å and c = 11.873 Å (Planseeberichte für Pulvermetallurgie 9, 54, 1961; COD 1528331). The relaxed volume is 0.2% larger. In the measured cell, the relaxed fractional coordinates put every atom within 0.05 Å of its measured place.", "Measured: band gap 0 eV (metallic, no gap).", "Measured: density 13.06 g/cm³ (X-ray).", "Measured: density 13.3 g/cm³ (β, Si3W5 type).", "Measured: formation enthalpy -76 kcal/mol (298 K).", "Measured: volume 15.44 Å³/atom (diffraction)."], "notes_on_the_results": {"notes": ["Learned potentials relaxed some other structures of this formula and put them higher, and DFT didn't calculate them, so one may still be lower. Of those with another symmetry than this one, the nearest is in space group P6_3/mcm, and is estimated to lie about 110 meV per atom higher.", "No lower state came from starting with parallel spins."]}, "run_times": {"relaxation_and_ground_state": ["r²SCAN single point, 4 runs (16 atoms): from 9 s (147 k-points, light settings) to 33 s (147 k-points, spin-polarised, light settings) on 4 vCPUs, summing to 80 s.", "r²SCAN single point (16 atoms, 432 k-points): 4 s on 16 vCPUs (AMD EPYC).", "r²SCAN relaxation (16 atoms, 144 k-points, 5 steps): 13 s on 16 vCPUs (AMD EPYC).", "r²SCAN single point with band energies (16 atoms, 200 k-points, bands at 90 k-points): 7 s on 16 vCPUs (AMD EPYC).", "r²SCAN single point with density of states (16 atoms, 75 k-points, 600-point k-mesh for the density of states): 5 s on 16 vCPUs (AMD EPYC).", "r²SCAN+SOC single point with density of states (16 atoms, 75 k-points, 600-point k-mesh for the density of states): 54 s on 16 vCPUs (AMD EPYC).", "Together these used 27 vCPU-minutes."]}}